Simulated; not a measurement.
{"formula": "BaGe2As2", "space_group": "P4_2mc", "property": "point defect", "of": {"defect": "N on As's site"}, "method": {"name": "HSE06 supercell at one k-point, with the atoms held where r²SCAN+rVV10 left them after a search in PBEsol, and corrected for its size", "program": "VASP 6.6.1, with our DFT code for the band gap and the permittivities, and pydefect 0.10.1 for the correction", "known_error": "This sort of defect wasn't checked systematically, but donors' levels deeper than 0.1 eV were 0.3 eV from measured ones on average, and anion vacancies' 0.5 eV."}, "notes": ["Charges from +2 to −2 were calculated, in a supercell of 60 atoms whose images lie 11.1 Å apart. There, at one mean-value k-point, away from Γ, VASP relaxed 14 defect structures with PBEsol, and then, with r²SCAN+rVV10, the best at each charge that the defect held. A relaxation stops, often at its first step in the second functional, once it is predicted to gain under 4 meV more in the first or 8 meV in the second, and that gain is counted. One that runs out of steps may have up to 50 meV left. The size correction (after Kumagai and Oba) uses a static permittivity of 17 to 21 by axis.", "VASP then ran HSE06 on one of the defect's structures and on the perfect cell, with the atoms held. Those are the states that were stable in r²SCAN or might become so, and the hybrid hasn't tested any other charge. The valence-band top is the perfect cell's highest level, moved by r²SCAN's step from its k-point to the true top, and the gap of 0.7 eV is HSE06's by our DFT code.", "An electron that might trap itself beside it wasn't sought. Only the nearest neighbours are listed, so longer bonds may be left out."], "caution": "The crystal's structure or ground state is in some doubt; see the notes after the results.", "values": {"host_band_gap_eV": 0.7, "stable_charges": [0], "transition_levels": []}, "structure": {"cell": {"a": 7.815, "c": 8.663}, "sites": [["Ba", "2a", 0, 0, 0], ["Ba", "2c", 0, 0.5, 0.023], ["Ge", "4e", 0.1633, 0.5, 0.6076], ["Ge", "4e", 0.3346, 0.5, 0.3673], ["As", "8f", 0.2307, 0.2457, 0.7555]], "relaxed_in": "r²SCAN+rVV10", "starting_structure": "a measured one from the Crystallography Open Database"}, "ground_state": {"method": "r²SCAN+rVV10", "program": "our DFT code", "energy_above_hull_meV_per_atom": 0, "magnetic_order": "none"}, "notes_on_the_results": {"notes": ["The defect is neutral at every Fermi level, with no level found in the gap. No positive state was found to be stable in the gap. No negative state was found to be stable in the gap.", "Counting from the valence-band top, the study from r²SCAN+rVV10's energies, in the same gap, has no level in the gap.", "At a charge of 0, it has 2 Ge at 1.89 Å, where As had 2 Ge at 2.42 Å, and lies 0.4 Å off the site.", "The remaining notes are on the crystal's structure and ground state.", "In r²SCAN+rVV10, a gap as narrow as this crystal's is often half the real one, or less."]}, "run_times": {"this_property": ["Our DFT code, r²SCAN single point, 2 runs (20 atoms): 18 s (3×3×3 k-mesh) and 43 s (5×5×5 k-mesh) on 4 vCPUs (AMD EPYC).", "Our DFT code, r²SCAN single point with band energies, 2 runs (20 atoms, 48 k-points): 18 s (bands at 16 k-points) and 30 s (bands at 46 k-points) on 16 vCPUs (AMD EPYC).", "Our DFT code, r²SCAN single point with band energies (20 atoms, 32 k-points, bands at 4 k-points): 26 s on 4 vCPUs (AMD EPYC).", "Our DFT code, HSE06 single point with band energies (20 atoms, 32 k-points, bands at 1 k-point): 2.2 min on 32 vCPUs (AMD EPYC).", "Our DFT code, r²SCAN DFPT Γ-point phonons, permittivity and Born charges with their ground state (20 atoms, 5×5×5 k-mesh, further k-points of its own for the field's response): 7.5 min on 16 vCPUs (AMD EPYC).", "pydefect, finite-size charge corrections, 14 runs: 2 to 3 s each on 4 vCPUs, summing to 36 s.", "Its runs, timed or not, include those on the perfect crystal, and the semilocal search for the defect's structures."]}}